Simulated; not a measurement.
{"formula": "BaAgAs", "space_group": "P-6m2", "property": "band gap", "method": {"name": "HSE06, without phonons or spin–orbit coupling, but for the values that name the coupling", "program": "dft", "known_error": "In our tests on 80 compounds of Cu or Ag, HSE06 missed the measured gap by 0.35 eV on average, and was usually too narrow."}, "notes": ["HSE06's band edges were sought on its k-mesh, at points where the ground state's bands lie at or near their edges, and where its own levels pointed to a narrower gap. So a place that symmetry doesn't fix is usually taken from those bands, and is only rough.", "The change that spin–orbit coupling makes to the gap is from HSE06 made self-consistent with it.", "Coordinates of k are in the reciprocal axes of the conventional cell."], "structure": {"cell": {"a": 4.594, "c": 13.46}, "sites": [["Ba", "1a", 0, 0, 0], ["Ba", "2g", 0, 0, 0.3342], ["Ag", "1d", "1/3", "2/3", 0.5], ["Ag", "2i", "2/3", "1/3", 0.1669], ["As", "1f", "2/3", "1/3", 0.5], ["As", "2h", "1/3", "2/3", 0.1696]], "relaxed_in": "r²SCAN+rVV10", "starting_structure": "a calculated one from the Alexandria database"}, "values": {"band_gap_eV": 0.51, "gap_type": "indirect", "valence_top_at": "A", "conduction_bottom_at": "Γ", "least_direct_gap_eV": 0.71, "least_direct_gap_at": "near k = (0, 0, 0.11)", "band_gap_with_spin_orbit_eV": 0.45, "least_direct_gap_with_spin_orbit_eV": 0.65}, "ground_state": {"method": "r²SCAN+rVV10", "program": "dft", "energy_above_hull_meV_per_atom": 9, "band_gap_eV": 0.2, "magnetic_order": "none"}, "notes_on_the_results": {"notes": ["At their nearest, the two edges' k-points lie 0.23 Å⁻¹ apart.", "The remaining notes are on the crystal's structure and ground state.", "The crystal lies 9 meV per atom above another structure of this formula, a measured one (COD 7209304) in space group P6_3/mmc."]}, "run_times": {"this_property": ["HSE06 single point with band energies, 6 runs (9 atoms): from 24 s (54 k-points, bands at 3 k-points) to 57 s (72 k-points, bands at 6 k-points) on 16 vCPUs (AMD EPYC), summing to 3.9 min.", "r²SCAN+SOC single point with band energies (9 atoms, 72 k-points, with a search for the band edges over many further k-points): 13 s on 16 vCPUs (AMD EPYC).", "HSE06+SOC single point with band energies, 3 runs (9 atoms, 54 k-points): from 82 s (bands at 1 k-point) to 3.4 min (bands at 6 k-points) on 32 vCPUs (AMD EPYC), summing to 8.0 min.", "r²SCAN single point, 2 runs (9 atoms): 7 s (50 k-points) and 13 s (192 k-points) on 4 vCPUs (AMD EPYC).", "r²SCAN single point with band energies, 4 runs (9 atoms, 147 k-points): from 9 s (bands at 6 k-points) to 26 s (bands at 58 k-points) on 4 vCPUs (AMD EPYC), summing to 56 s.", "Together these used 5.5 vCPU-hours."]}}